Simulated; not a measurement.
{"formula": "SrPtSb", "space_group": "P6_3/mmc", "property": "relaxed structure and formation energy", "method": {"name": "r²SCAN+rVV10", "program": "our DFT code"}, "notes": ["A learned potential took the relaxation's first steps, and DFT finished it. No distortion of lower symmetry was looked for, except any that an order of spins or orbitals brings, so the crystal may be unstable against one.", "The values with spin–orbit coupling rest on a further run, with no atom moved. All the others leave it out. In our tests on six compounds, our DFT code and VASP differed by 0.01 eV per atom on average in the coupling's effect on the formation energy.", "The hull is built from a list of measured and predicted phases of these elements, in the same method. Most of those were relaxed by a learned potential and then loosely by DFT, which in a few left the potential's cell as it was.", "In our tests the cohesive energies of 22 transition metals missed by 0.4 eV per atom on average, and a compound carries its elements' errors in proportion.", "The states at the Fermi level are averaged over about 0.1 eV.", "A label such as Sr1 counts that element's sites, in the structure's order.", "The formation energy is relative to fcc Sr (ferromagnetic in r²SCAN+rVV10, unlike the real metal; the moments lower that metal by about 8 meV per Sr atom), fcc Pt and rhombohedral Sb."], "caution": "Some of these results are doubtful; see the notes after them.", "structure": {"cell": {"a": 4.506, "c": 18.171}, "sites": [["Sr", "2a", 0, 0, 0], ["Sr", "2b", 0, 0, 0.25], ["Pt", "4f", "1/3", "2/3", 0.1234], ["Sb", "4f", "1/3", "2/3", 0.6265]], "relaxed_in": "r²SCAN+rVV10", "before_relaxation": {"source": "a calculated one from the Alexandria database", "space_group": "P6_3/mmc", "cell": {"a": 4.558, "c": 18.329}, "sites": [["Sr", "2a", 0, 0, 0], ["Sr", "2b", 0, 0, 0.25], ["Pt", "4f", "1/3", "2/3", 0.1226], ["Sb", "4f", "1/3", "2/3", 0.6273]]}}, "values": {"formation_energy_eV_per_atom": -1.055, "energy_above_hull_meV_per_atom": 10, "cohesive_energy_eV_per_atom": 4.68, "band_gap_eV": 0.0, "states_at_fermi_level_per_eV_per_atom": 0.53, "unenhanced_sommerfeld_coefficient_mJ_per_K2_per_mol_of_atoms": 1.25, "density_g_per_cm3": 8.41, "volume_Å3_per_atom": 26.63, "magnetic_order": "none", "formation_energy_with_spin_orbit_eV_per_atom": -1.03, "band_gap_with_spin_orbit_eV": 0.0, "states_at_fermi_level_with_spin_orbit_per_eV_per_atom": 0.55, "dimensions_of_bonding": 3, "is_polar": false, "nearest_neighbours_Å": {"Pt–Sb": 2.6, "Sr–Pt": 3.43, "Sr–Sb": 3.44}, "neighbours": {"Sr1": "6 Pt at 3.43 Å and 6 Sb at 3.47 Å", "Sr2": "6 Sb at 3.44 Å and 6 Pt at 3.47 Å", "Pt": "3 Sb at 2.60 Å and 6 Sr (3 at 3.43 and 3 at 3.47 Å)", "Sb": "3 Pt at 2.60 Å and 6 Sr (3 at 3.44 and 3 at 3.47 Å)"}, "lowest_mixture_of_other_formulas": [{"formula": "Sr3Pt2Sb3", "space_group": "Cmcm", "share_of_atoms": 0.667, "formation_energy_eV_per_atom": -1.06, "structure_is_from": "Alexandria"}, {"formula": "SrPt2Sb2", "space_group": "P4/nmm", "share_of_atoms": 0.208, "formation_energy_eV_per_atom": -0.836, "structure_is_by_analogy": true}, {"formula": "SrPt2", "space_group": "Fd-3m", "share_of_atoms": 0.125, "formation_energy_eV_per_atom": -0.928, "structure_is_from": "the Materials Project"}], "energy_above_that_mixture_meV_per_atom": -59}, "notes_on_the_results": {"notes": ["The crystal lies 10 meV per atom above another structure of this formula, one from Alexandria in space group I4_1md. That structure has a formation energy of −1.065 eV per atom and 26.4 Å³ per atom, and is listed with 6 atoms in its primitive cell. On its own mesh of k-points, that structure's gap is zero in r²SCAN+rVV10.", "Another structure of this formula, one from the Materials Project in space group P-6m2, lies 4 meV per atom below the crystal, which counts as a tie, and has nearly the same volume.", "No lower state came from starting with parallel or opposed spins."], "on_the_method": {"known_error": "On compounds with a large volume per atom in our tests, it missed measured formation enthalpies by 0.06 eV per atom and volumes by 1.7% on average. Its competing phases and elements may have used any of our builds. Put on one zero, their energies agreed within 0.13 meV per atom in nine of ten, but about one magnetic run in fifty ended in another state."}}, "run_times": {"relaxation_and_ground_state": ["The learned potential PET-MAD, first guess at the structure, which DFT may not use (12 atoms): 17 s on 4 vCPUs (AMD EPYC).", "Our DFT code, r²SCAN+rVV10 single point, 8 runs (12 atoms): from 21 s (128 k-points, light settings) to 66 s (128 k-points, spin-polarised, light settings) on 4 vCPUs (Intel Xeon), summing to 5.1 min.", "Our DFT code, r²SCAN+rVV10 single point, 3 runs (spin-polarised, light settings): from 12 s (12 atoms, 128 k-points) to 30 s (24 atoms, 64 k-points) on 16 vCPUs (Intel Xeon), summing to 68 s.", "Our DFT code, r²SCAN+rVV10 relaxation, 2 runs (12 atoms, 5 steps): 17 s (128 k-points) and 23 s (363 k-points) on 16 vCPUs (Intel Xeon).", "Our DFT code, r²SCAN+rVV10 single point with band energies (12 atoms, 243 k-points, bands at 90 k-points): 19 s on 16 vCPUs (Intel Xeon).", "Our DFT code, r²SCAN+rVV10 single point with density of states (12 atoms, 98 k-points, 784-point k-mesh for the density of states): 15 s on 16 vCPUs (Intel Xeon).", "Our DFT code, r²SCAN+rVV10+SOC single point with density of states (12 atoms, 98 k-points, 784-point k-mesh for the density of states): 52 s on 16 vCPUs (Intel Xeon).", "Together these used 73 vCPU-minutes."]}}